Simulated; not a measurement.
{"fragment": "CF2", "formula": "CF2", "face": "Pt(111)", "about": "Part of a network of reactions for the thermal atomic layer deposition of Pt on itself. The slab was cut from the crystal at rev-vdW-DF2's lattice (a = 3.954 Å), and is 6.8 Å thick, with its lowest 50% of atoms held. In rev-vdW-DF2's tests of this slab with Cl, CO and an adatom, a finer k-mesh than the energies' moved an energy of adsorption by up to 0.02 eV (1.5%), a wider cell (where the site was the same) by 0.03 eV (1.7%), and more held layers by 0.04 eV (2.7%), where the percentages are of those energies' mean size.", "method": "Plane-wave PAW DFT. rev-vdW-DF2 made the structures and vibrations, from starts that learned potentials proposed, and r²SCAN+rVV10, optB88-vdW and RPBE are single points on those structures. optB88-vdW is close kin to rev-vdW-DF2, so their agreement shows little, and RPBE has no dispersion, so it binds large fragments too weakly. A star marks what is adsorbed. Each fragment is alone in its cell on a clean face, where a film that grows is crowded and rough. Energies are electronic, with no zero-point energy unless they say so. The slab is Pt76, with its lowest 38 atoms held, in a cell of 1.29 nm² by 22.5 Å, with a dipole correction. Its k-mesh is 2×2 shifted for structures and 3×3 shifted for energies, which are extrapolated from a Gaussian smearing of 0.2 eV. Each energy had a search for lower electronic states. rev-vdW-DF2's also tested for a magnet, and the other methods have spin only where it found one. Free molecules and solids were relaxed in rev-vdW-DF2 too, in cells and meshes of their own, and each method has one cutoff for them and the slab. Atoms count as bonded within 1.22 times the sum of their covalent radii plus 0.1 Å, and hollows of different stacking aren't told apart. Wavenumbers are with the slab held still, so by the reduced mass the stretch of a bond to one of its atoms is too low, by up to about half where that atom is much the lighter.", "search": "The learned potential PET-MAD relaxed 112 starts, which were made by docking it at random sites. It then tried 64 changes to the lowest. Another learned potential relaxed 144 more starts. DFT relaxed 3 of the proposed structures.", "known_errors": ["Against 9 binding energies of H, O and small molecules on Ru, Rh and Ir, derived from measurements, the mean absolute error was 0.33 eV (29% of the mean size) in rev-vdW-DF2, 0.49 (43%) in r²SCAN+rVV10, 0.33 (29%) in optB88-vdW and 0.29 (25%) in RPBE. In rev-vdW-DF2, all of them were too strong. RPBE's error is mostly that of NH₃ and two alkanes, which it binds too weakly or not at all. In rev-vdW-DF2, 7 differences between them of over 0.2 eV (0.61 on average) were 25% off, and 100% had the right sign. So rev-vdW-DF2 missed our pass mark (0.2 eV and 25%, with differences under 50% off and 85% right in sign). Trends between faces are barely tested. No measured case had a halogen, a precursor or a large ligand, or was on Mo or a compound.", "A random 75 early fragments were searched again, about three times as hard and from another seed. In rev-vdW-DF2 that found a state over 0.1 eV lower (3% of a mean formation energy) in 6 of them, by at most 0.8 eV. The larger ones among them had had about 50 to 65 starts on PET-MAD, where later ones have 112."], "formation_energy_eV": {"reaction": "2 HF(g) + CH4(g) → CF2* + 3 H2(g)", "rev-vdW-DF2": 1.89, "r²SCAN+rVV10": 1.82, "optB88-vdW": 1.86, "RPBE": 2.65, "range": "0.83 eV, 40% of their mean size (0.07 eV without RPBE)", "signs": "agree"}, "in_rev-vdW-DF2": {"bonded": "C to 2 Pt", "bonds_to_the_slab_Å": {"C2–Pt(s)": [2.04, 2.04]}, "own_bonds_Å": {"F1–C2": 1.35, "C2–F3": 1.35}, "bader_charge_e": -0.15, "bader_charges_e": {"F1": -0.61, "C2": 1.07, "F3": -0.61}, "work_function_eV": {"clean": 5.95, "with_it": 5.99}, "d_band_centre_of_the_bonded_atoms_when_clean_eV": -2.18, "largest_move_of_a_slab_atom_Å": 0.2, "wavenumbers_cm-1": "86 160 163 279 290 506 610 1002 1031", "poses_and_their_eV_above_it_on_the_structures_mesh": [["C to 2 Pt", 0.0], ["C to 1 Pt", 0.32]], "structure_Å": "F1 0.00 0.00 2.52; C2 0.43 0.99 1.71; F3 0.85 1.97 2.55; Pt(s) -0.82 1.57 0.20; Pt(s) 1.71 0.48 0.20"}, "run_times": ["a search for a fragment's poses with the learned potential PET-MAD (79 atoms): 514 s on 16 vCPUs (Intel Xeon).", "relaxations with a learned potential, and not DFT (79 atoms): 12 s on one shared H100.", "rev-vdW-DF2 relaxation of a slab, 4 runs (76 to 79 atoms): 85 to 496 s each on 16 vCPUs (Intel Xeon).", "rev-vdW-DF2 single point on a slab, with a search for lower electronic states, 3 runs (76 to 79 atoms): 46 to 642 s each on 16 vCPUs (AMD EPYC, Intel Xeon).", "r²SCAN+rVV10 single point on a slab, with a search for lower electronic states, 2 runs (76 to 79 atoms): 208 to 265 s each on 16 vCPUs (AMD EPYC, Intel Xeon).", "optB88-vdW single point on a slab, with a search for lower electronic states, 2 runs (76 to 79 atoms): 71 to 141 s each on 16 vCPUs (AMD EPYC, Intel Xeon).", "RPBE single point on a slab, with a search for lower electronic states, 2 runs (76 to 79 atoms): 59 to 78 s each on 16 vCPUs (AMD EPYC, Intel Xeon).", "rev-vdW-DF2 force constants of an adsorbate by finite differences in the DFT code (79 atoms): 434 s on 16 vCPUs (AMD EPYC)."]}